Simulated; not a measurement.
{"material": "amorphous SiO₂", "defect": "Pt in place of Si", "method": "These results are calculated by density functional theory, in the hybrid HSE06 unless a key names another functional. The film is modelled by 6 periodic cells, with no surface, which were chosen from 12 for a low energy, a wide gap and few dangling bonds. First the learned potential PET-MAD-S 1.6 quenched them from the melt at about 80 K/ps, with springs to keep hot anions from pairing. r²SCAN then aged each by keeping whichever of over 100 local disturbances lowered it, and r²SCAN+rVV10 relaxed it to zero stress. Plain r²SCAN then relaxed its atoms once more. Each site is a random Si atom of a cell. The film only relaxes about the defect, and isn't melted or annealed with it, so an impurity that was there during growth may be bonded otherwise. Our plane-wave PAW DFT code relaxed each charge at fixed volume and spin, first in r²SCAN (500 eV) from distorted starts and from the neighbouring charges' structures, and then in HSE06 (450 eV) from the best of those, at the k-point (¼, ¼, ¼), with Γ too for the band edges. Spin–orbit coupling and zero-point motion are left out. Charged cells have Kumagai and Oba's correction, and vertical levels that of Gake et al., both in our own code, with the film's dielectric constants from perturbation theory in r²SCAN, at Γ in one to three of its cells.", "known_error": "In our tests, mostly on vacancies, H and main-group guests in oxides and nitrides, a site's thermodynamic level in HSE06 moved by 0.05 eV in VASP at the same structures (root mean square), by 0.2 in a cell four times as large, and by 0.2 with 60% more starts, which moved a mean of six sites by 0.1. Most hardly moved, and a few by 1 eV or more. Those starts moved HSE06's vertical levels by 0.4 eV, and formation energies in both HSE06 and r²SCAN by 0.2, apart from two sites in Si₃N₄. Where we compared them, HSE06's gaps of such cells lay from about 1.5 eV under measured ones (SiO₂ and AlN) to about 1 over (Nb₂O₅), so whether a level near an edge is in a real film's gap isn't settled.", "check_against_measurements": "In HSE06, eleven vertical levels in amorphous oxides were 0.9 eV from measured absorption, photoemission and detrapping energies (root mean square), which misses our bar of 0.6, though an absorption also has the attraction that these leave out. The error in a change was 1.2 eV, against 2.1 for predicting none. HSE06's thermodynamic levels in two silicate glasses failed against redox potentials in melts: under 80% of pairs were in order, and changes were worse than predicting none. A melt compensates each charge and these cells don't, and the errors follow the defect's charge, by about 1 eV for each unit.", "warnings": ["Some of these results are doubtful; see the notes after them."], "definitions": "A level is the Fermi level at which two relaxed charges are equal in energy, whatever barrier lies between them. A vertical level keeps the atoms of its first charge, and has no attraction between electron and hole. Each method's edges are its own highest filled and lowest empty levels of the same cell with nothing added. They can be tail states, and they and the film's own traps can lie on the miscoordinated atoms that a fast quench leaves. U is the level at which a charge gains an electron less that at which it loses one. It is given only at sites where every carrier is on or beside the defect, and the spin on the Pt changes in both steps with no bond between anions made or broken, so its mean needn't be the difference of the mean levels. A carrier counts as spread if under about half of it lies in a sphere of 15 atoms' volume. So small a cell can't hold a shallow, hydrogen-like state. A state with no unpaired electron is spin-restricted. Each method has its own state of each charge, which is the lowest that it found, except that one with a spread carrier has to be 0.7 eV lower to count, and one with a carrier trapped elsewhere 0.5 eV. Charges that weren't tried can be lower, as the film itself can trap further carriers. A bond is any contact within 0.45 Å of the covalent radii's sum that no third atom bridges at over 80°. Formation energies have the Fermi level at the method's own valence edge, and exchange atoms with fcc Pt and Si. They leave out what the glass itself gained, where undoing the defect shows a gain. If the Pt held all the change, its formal valence would be the charge plus 4. An atom's spin or share is that in its Voronoi cell.", "charges_tried": ["+1", "0", "−1", "−2"], "charges_left_out_as_too_large_for_the_cell": ["−3", "−4"], "site": "1 of 6", "place_angstrom": [3.75, 9.9, 7.46], "bonds_of_the_Si_that_was_there_in_r2scan": "O at 1.59, O at 1.60, O at 1.61, O at 1.63 Å", "the_host_cells_atoms_by_number_of_bonds_in_r2scan": {"O": {"2": 72}, "Si": {"4": 36}}, "structure_before_relaxing_made_from_the_r2scan_host": {"lattice_angstrom": [[11.376, -0.183, 0.083], [-0.183, 11.779, 0.377], [0.083, 0.377, 11.96]], "positions_angstrom": {"O1": [1.97, 9.82, 11.91], "O2": [2.3, 9.64, 4.19], "O3": [10.48, 2.21, 10.49], "O4": [1.3, 4.61, 3.98], "O5": [5.87, 3.27, 6.01], "O6": [4.55, 8.43, 3.78], "O7": [4.61, 11.02, 4.01], "O8": [11.03, 9.3, 10.87], "O9": [1.16, 7.24, 3.78], "O10": [1.61, 10.75, 9.49], "O11": [3.93, 6.27, 11.7], "O12": [4.97, 10.13, 6.44], "O13": [10.45, 5.49, 7.13], "O14": [9.49, 6.19, 12.12], "O15": [6.29, 6.56, 4.25], "O16": [8.74, 8.62, 4.32], "O17": [3.85, 6.69, 9.14], "O18": [0.23, 9.35, 2.57], "O19": [5.28, 1.68, 1.22], "O20": [6.49, 10.69, 10.13], "O21": [9.2, 9.83, 6.56], "O22": [8.81, 4.47, 2.39], "O23": [4.32, 10.02, 8.95], "O24": [0.41, 2.1, 4.07], "O25": [6.4, 5.69, 6.76], "O26": [2.71, 11.08, 7.15], "O27": [5.01, 6.68, 1.91], "O28": [6.47, 3.86, 8.61], "O29": [10.86, 10.85, 0.69], "O30": [0.01, 9.15, 5.22], "O31": [6.12, 5.9, 10.27], "O32": [1.33, 6.48, 8.06], "O33": [1.57, 1.25, 7.79], "O34": [4.58, 4.18, 1.63], "O35": [8.68, 10.7, 11.4], "O36": [2.53, 0.57, 12.23], "O37": [7.26, 2.81, 3.79], "O38": [0.4, 1.68, 1.44], "O39": [8.39, 0.94, 9.36], "O40": [8.34, 3.88, 6.79], "O41": [9.13, 7.06, 2.36], "O42": [0.98, 3.34, 6.29], "O43": [11.14, 4.56, 11.08], "O44": [3.51, 9.99, 1.9], "O45": [5.22, 8.38, 10.73], "O46": [10.27, 3.97, 5.01], "O47": [10.62, 11.44, 3.35], "O48": [2.98, 8.46, 7.41], "O49": [6.85, 8.41, 2.46], "O50": [8.49, 4.7, 10.19], "O51": [8.59, 6.02, 5.35], "O52": [1.84, 8.19, 9.87], "O53": [10.85, 8.11, 7.69], "O54": [10.34, 6.46, 9.56], "O55": [6.0, 0.86, 5.24], "O56": [10.48, 1.89, 7.87], "O57": [2.49, 5.82, 1.98], "O58": [6.36, 3.37, 11.1], "O59": [7.77, 2.43, 1.17], "O60": [2.82, 2.29, 1.79], "O61": [9.56, 1.97, 2.91], "O62": [0.11, 10.85, 7.28], "O63": [9.08, 9.69, 2.03], "O64": [10.58, 11.65, 9.97], "O65": [0.95, 3.55, 8.92], "O66": [7.04, 0.82, 11.59], "O67": [11.23, 5.51, 2.11], "O68": [4.67, 2.54, 3.69], "O69": [4.29, 10.86, 11.42], "O70": [7.08, 10.49, 5.05], "O71": [1.66, 2.88, 11.32], "O72": [7.17, 8.11, 6.27], "Si73": [8.43, 8.43, 2.76], "Si74": [10.99, 1.27, 2.9], "Si75": [2.52, 7.44, 8.6], "Si76": [9.83, 5.47, 10.72], "Si77": [10.29, 10.69, 11.25], "Si78": [1.83, 1.63, 0.7], "Si79": [5.08, 9.95, 10.34], "Si80": [6.75, 4.14, 7.05], "Si81": [5.96, 2.37, 4.67], "Si82": [9.43, 4.84, 6.08], "Si83": [3.73, 9.78, 3.46], "Si84": [5.6, 11.08, 5.29], "Si85": [8.33, 2.94, 2.59], "Si86": [7.11, 6.62, 5.65], "Si87": [11.09, 6.58, 8.14], "Si88": [2.96, 10.51, 0.49], "Si89": [1.41, 11.43, 8.04], "Si90": [4.35, 2.66, 2.11], "Si91": [10.75, 9.39, 6.72], "Si92": [0.4, 3.38, 10.44], "Si93": [4.8, 6.82, 10.46], "Si94": [0.4, 3.55, 4.8], "Si95": [1.25, 9.54, 10.5], "Si96": [0.92, 8.83, 3.95], "Si97": [9.98, 1.26, 9.28], "Si98": [6.57, 1.88, 0.26], "Si99": [9.66, 5.68, 1.75], "Si100": [1.19, 5.85, 2.94], "Si101": [0.66, 2.57, 7.66], "Si102": [8.03, 9.31, 5.59], "Si103": [5.67, 7.51, 3.1], "Si104": [7.53, 11.69, 10.82], "Si105": [10.56, 10.31, 2.19], "Si106": [3.94, 5.63, 1.33], "Si107": [6.88, 4.48, 10.05], "Pt108": [3.75, 9.9, 7.46]}}, "gap_in_hse06_ev": 7.56, "gap_in_r2scan_ev": 6.42, "levels": [{"charges": "+1/0", "above_valence_edge_in_hse06_ev": 1.14, "below_conduction_edge_in_hse06_ev": 6.42, "above_valence_edge_in_r2scan_ev": 0.58}, {"charges": "0/−1", "above_valence_edge_in_hse06_ev": 3.36, "below_conduction_edge_in_hse06_ev": 4.2, "above_valence_edge_in_r2scan_ev": 2.74}, {"charges": "−1/−2", "above_valence_edge_in_hse06_ev": 5.65, "below_conduction_edge_in_hse06_ev": 1.91, "above_valence_edge_in_r2scan_ev": 4.87}], "vertical_levels": [{"from_charge": "+1", "to_charge": "0", "above_valence_edge_in_hse06_ev": 2.16, "below_conduction_edge_in_hse06_ev": 5.4}, {"from_charge": "0", "to_charge": "+1", "above_valence_edge_in_hse06_ev": 0.19, "below_conduction_edge_in_hse06_ev": 7.37}, {"from_charge": "0", "to_charge": "−1", "above_valence_edge_in_hse06_ev": 4.32, "below_conduction_edge_in_hse06_ev": 3.25}, {"from_charge": "−1", "to_charge": "0", "above_valence_edge_in_hse06_ev": 2.4, "below_conduction_edge_in_hse06_ev": 5.16}, {"from_charge": "−1", "to_charge": "−2", "above_valence_edge_in_hse06_ev": 6.8, "below_conduction_edge_in_hse06_ev": 0.76}, {"from_charge": "−2", "to_charge": "−1", "above_valence_edge_in_hse06_ev": 4.68, "below_conduction_edge_in_hse06_ev": 2.89}], "u_by_charge_in_hse06_ev": {"0": 2.22, "−1": 2.29}, "states_in_hse06": [{"charge": "+1", "unpaired_electrons": 3, "carriers": "on or beside the defect", "lowest_of_the_charges_tried_at_fermi_levels": "below 1.14 eV", "formation_energy_in_r2scan_ev": 9.68, "correction_included_in_hse06_ev": 0.59, "bonds_of_the_added_Pt": "O at 1.83, O at 1.84, O at 1.85, O at 1.86 Å", "atoms_with_most_spin": [{"atom": "Pt108", "spin": 1.27}, {"atom": "O23", "spin": 0.46, "from_the_added_atom_angstrom": 1.8, "bonds": "Si at 1.68, Pt at 1.83 Å"}, {"atom": "O26", "spin": 0.42, "from_the_added_atom_angstrom": 1.8, "bonds": "Si at 1.69, Pt at 1.84 Å"}, {"atom": "O12", "spin": 0.38, "from_the_added_atom_angstrom": 1.9, "bonds": "Si at 1.67, Pt at 1.85 Å"}], "other_minima": [{"uncorrected_energy_over_this_in_hse06_ev": 0.07, "unpaired_electrons": 1}, {"uncorrected_energy_over_this_in_hse06_ev": 0.23, "unpaired_electrons": 1}], "unpaired_electrons_tried_in_either_method": [1, 3, 5], "starts": {"HSE06": 6, "r²SCAN": 13}, "largest_force_ev_per_angstrom": 0.024, "relaxed_positions_of_atoms_that_moved_over_0.15_angstrom": {"O2": [2.21, 9.76, 3.96], "O5": [6.09, 2.98, 6.03], "O6": [4.42, 8.47, 3.66], "O7": [4.51, 11.02, 4.14], "O10": [1.62, 10.6, 9.33], "O12": [4.99, 11.25, 6.74], "O13": [10.49, 5.63, 6.9], "O14": [9.59, 6.35, 11.98], "O15": [6.12, 6.59, 4.26], "O16": [8.6, 8.5, 4.35], "O18": [0.03, 9.31, 2.59], "O21": [9.08, 9.69, 6.58], "O22": [8.93, 4.56, 2.16], "O23": [4.95, 9.43, 8.72], "O25": [6.29, 5.46, 6.65], "O26": [2.36, 10.97, 6.8], "O32": [1.25, 6.43, 8.2], "O36": [2.67, 0.69, 12.01], "O37": [7.36, 3.16, 3.65], "O41": [9.08, 7.18, 2.21], "O43": [11.17, 4.65, 10.93], "O44": [3.66, 10.2, 1.78], "O45": [5.3, 8.25, 10.86], "O48": [2.69, 8.53, 7.65], "O51": [8.46, 5.85, 5.22], "O52": [1.83, 8.11, 10.09], "O54": [10.15, 6.43, 9.38], "O55": [6.56, 0.89, 4.61], "O61": [9.66, 2.09, 2.82], "O62": [-0.14, 10.92, 7.29], "O63": [8.93, 9.84, 2.17], "O67": [11.27, 5.7, 2.06], "O69": [4.21, 10.72, 11.13], "O70": [6.81, 10.16, 5.22], "O71": [1.7, 3.04, 11.38], "O72": [7.15, 7.87, 6.38], "Si75": [2.42, 7.35, 8.79], "Si79": [5.24, 9.77, 10.35], "Si80": [6.82, 3.99, 7.06], "Si81": [6.19, 2.45, 4.5], "Si84": [5.67, 11.27, 5.21], "Si85": [8.45, 3.07, 2.46], "Si86": [6.99, 6.45, 5.61], "Si88": [3.01, 10.6, 0.36], "Si89": [1.22, 11.39, 7.98], "Si99": [9.72, 5.84, 1.61], "Si102": [7.91, 9.1, 5.66]}}, {"charge": "0", "unpaired_electrons": 2, "carriers": "on or beside the defect", "lowest_of_the_charges_tried_at_fermi_levels": "above 1.14 eV and below 3.36 eV", "formation_energy_in_r2scan_ev": 10.26, "bonds_of_the_added_Pt": "O at 1.84, O at 1.85, O at 1.92, O at 1.93 Å", "atoms_with_most_spin": [{"atom": "Pt108", "spin": 1.03}, {"atom": "O26", "spin": 0.34, "from_the_added_atom_angstrom": 1.8, "bonds": "Si at 1.66, Pt at 1.84 Å"}, {"atom": "O23", "spin": 0.31, "from_the_added_atom_angstrom": 1.9, "bonds": "Si at 1.64, Pt at 1.85 Å"}, {"atom": "O12", "spin": 0.15, "from_the_added_atom_angstrom": 1.9, "bonds": "Si at 1.63, Pt at 1.92 Å"}], "other_minima": [{"uncorrected_energy_over_this_in_hse06_ev": 0.23, "unpaired_electrons": 0}], "unpaired_electrons_tried_in_either_method": [0, 2, 4], "starts": {"HSE06": 2, "r²SCAN": 13}, "largest_force_ev_per_angstrom": 0.019, "relaxed_positions_of_atoms_that_moved_over_0.15_angstrom": {"O1": [1.92, 9.98, 11.91], "O2": [2.18, 9.79, 3.91], "O5": [6.1, 2.96, 6.01], "O6": [4.38, 8.49, 3.62], "O7": [4.48, 11.02, 4.19], "O10": [1.61, 10.61, 9.32], "O12": [4.96, 11.43, 6.81], "O13": [10.47, 5.62, 6.91], "O14": [9.59, 6.36, 11.99], "O15": [6.1, 6.65, 4.3], "O16": [8.54, 8.51, 4.36], "O18": [-0.02, 9.29, 2.61], "O21": [9.07, 9.73, 6.56], "O22": [8.91, 4.57, 2.15], "O23": [4.93, 9.42, 8.66], "O25": [6.27, 5.45, 6.64], "O26": [2.32, 10.94, 6.73], "O32": [1.2, 6.43, 8.25], "O36": [2.68, 0.71, 11.97], "O37": [7.36, 3.15, 3.65], "O38": [0.51, 1.56, 1.41], "O41": [9.06, 7.19, 2.22], "O43": [11.14, 4.67, 10.91], "O44": [3.67, 10.26, 1.77], "O45": [5.27, 8.25, 10.83], "O48": [2.7, 8.43, 7.56], "O51": [8.44, 5.84, 5.21], "O52": [1.84, 8.11, 10.09], "O54": [10.08, 6.44, 9.37], "O55": [6.57, 0.86, 4.56], "O61": [9.67, 2.11, 2.78], "O62": [-0.16, 10.92, 7.32], "O63": [8.89, 9.85, 2.19], "O67": [11.25, 5.71, 2.08], "O69": [4.21, 10.72, 11.1], "O70": [6.72, 10.14, 5.31], "O71": [1.67, 3.06, 11.4], "O72": [7.19, 7.85, 6.44], "Si75": [2.41, 7.39, 8.75], "Si79": [5.21, 9.76, 10.24], "Si80": [6.81, 3.98, 7.05], "Si81": [6.19, 2.42, 4.49], "Si83": [3.68, 9.91, 3.35], "Si84": [5.61, 11.3, 5.32], "Si85": [8.44, 3.07, 2.44], "Si86": [6.99, 6.46, 5.63], "Si88": [3.04, 10.61, 0.32], "Si89": [1.26, 11.37, 7.93], "Si99": [9.7, 5.86, 1.62], "Si102": [7.87, 9.11, 5.7], "Si105": [10.42, 10.35, 2.27], "Pt108": [3.79, 10.0, 7.32]}}, {"charge": "−1", "unpaired_electrons": 1, "carriers": "on or beside the defect", "lowest_of_the_charges_tried_at_fermi_levels": "above 3.36 eV and below 5.65 eV", "formation_energy_in_r2scan_ev": 12.99, "correction_included_in_hse06_ev": 0.28, "bonds_of_the_added_Pt": "O at 1.90, O at 1.90, O at 1.96, O at 1.99 Å", "atoms_with_most_spin": [{"atom": "Pt108", "spin": 0.63}, {"atom": "O26", "spin": 0.17, "from_the_added_atom_angstrom": 1.9, "bonds": "Si at 1.62, Pt at 1.90 Å"}, {"atom": "O23", "spin": 0.15, "from_the_added_atom_angstrom": 1.9, "bonds": "Si at 1.60, Pt at 1.90 Å"}], "unpaired_electrons_tried_in_either_method": [1, 3], "starts": {"HSE06": 1, "r²SCAN": 14}, "largest_force_ev_per_angstrom": 0.03, "relaxed_positions_of_atoms_that_moved_over_0.15_angstrom": {"O1": [1.93, 9.99, 11.89], "O2": [2.19, 9.81, 3.88], "O5": [6.08, 2.97, 6.01], "O6": [4.38, 8.5, 3.57], "O7": [4.53, 11.04, 4.14], "O10": [1.62, 10.62, 9.3], "O12": [4.96, 11.49, 6.8], "O13": [10.45, 5.61, 6.94], "O14": [9.58, 6.34, 12.01], "O15": [6.11, 6.68, 4.31], "O16": [8.54, 8.51, 4.38], "O18": [-0.01, 9.27, 2.63], "O20": [6.58, 10.6, 10.27], "O22": [8.97, 4.57, 2.21], "O23": [5.05, 9.46, 8.63], "O25": [6.27, 5.47, 6.65], "O26": [2.34, 11.02, 6.65], "O32": [1.16, 6.41, 8.29], "O36": [2.68, 0.72, 11.95], "O37": [7.36, 3.17, 3.66], "O38": [0.5, 1.57, 1.41], "O41": [9.09, 7.19, 2.24], "O43": [11.13, 4.68, 10.9], "O44": [3.68, 10.29, 1.74], "O45": [5.22, 8.26, 10.84], "O48": [2.63, 8.4, 7.54], "O51": [8.43, 5.85, 5.22], "O52": [1.84, 8.11, 10.1], "O54": [10.04, 6.45, 9.38], "O55": [6.59, 0.87, 4.54], "O61": [9.64, 2.07, 2.78], "O62": [-0.14, 10.92, 7.34], "O63": [8.92, 9.85, 2.21], "O64": [10.68, 11.71, 10.12], "O67": [11.29, 5.74, 2.08], "O69": [4.21, 10.74, 11.05], "O70": [6.73, 10.15, 5.27], "O71": [1.66, 3.08, 11.4], "O72": [7.21, 7.87, 6.45], "Si75": [2.39, 7.39, 8.73], "Si79": [5.21, 9.76, 10.19], "Si80": [6.79, 3.99, 7.05], "Si81": [6.19, 2.41, 4.5], "Si83": [3.7, 9.94, 3.32], "Si84": [5.59, 11.31, 5.35], "Si85": [8.44, 3.08, 2.46], "Si86": [7.0, 6.49, 5.64], "Si88": [3.05, 10.62, 0.29], "Si89": [1.33, 11.35, 7.86], "Si99": [9.73, 5.86, 1.64], "Si102": [7.87, 9.14, 5.7], "Si105": [10.45, 10.34, 2.29], "Pt108": [3.79, 9.97, 7.3]}}, {"charge": "−2", "unpaired_electrons": 0, "carriers": "on or beside the defect", "lowest_of_the_charges_tried_at_fermi_levels": "above 5.65 eV", "formation_energy_in_r2scan_ev": 17.86, "correction_included_in_hse06_ev": 1.43, "bonds_of_the_added_Pt": "O at 1.98, O at 2.00, O at 2.00, O at 2.01 Å", "unpaired_electrons_tried_in_either_method": [0, 2], "starts": {"HSE06": 1, "r²SCAN": 13}, "largest_force_ev_per_angstrom": 0.019, "relaxed_positions_of_atoms_that_moved_over_0.15_angstrom": {"O1": [1.93, 10.03, 11.86], "O2": [2.15, 9.82, 3.81], "O5": [6.14, 2.94, 6.0], "O6": [4.34, 8.5, 3.57], "O7": [4.51, 11.05, 4.14], "O10": [1.58, 10.63, 9.26], "O12": [4.94, 11.64, 6.82], "O13": [10.46, 5.64, 6.91], "O14": [9.6, 6.35, 12.01], "O15": [6.1, 6.7, 4.32], "O16": [8.49, 8.52, 4.39], "O18": [-0.07, 9.25, 2.65], "O20": [6.6, 10.59, 10.25], "O22": [8.95, 4.58, 2.19], "O23": [5.08, 9.33, 8.62], "O25": [6.28, 5.44, 6.62], "O26": [2.21, 10.95, 6.45], "O32": [1.17, 6.44, 8.28], "O33": [1.63, 1.15, 7.68], "O36": [2.72, 0.73, 11.93], "O37": [7.39, 3.13, 3.65], "O38": [0.54, 1.53, 1.42], "O40": [8.44, 3.91, 6.91], "O41": [9.04, 7.2, 2.24], "O43": [11.15, 4.68, 10.89], "O44": [3.68, 10.29, 1.73], "O45": [5.23, 8.26, 10.89], "O48": [2.62, 8.46, 7.53], "O51": [8.43, 5.84, 5.2], "O52": [1.84, 8.12, 10.09], "O54": [10.05, 6.45, 9.37], "O55": [6.6, 0.82, 4.51], "O61": [9.69, 2.1, 2.74], "O62": [-0.18, 10.95, 7.36], "O63": [8.88, 9.86, 2.22], "O64": [10.7, 11.73, 10.17], "O65": [1.07, 3.43, 8.92], "O67": [11.26, 5.75, 2.11], "O68": [4.81, 2.59, 3.71], "O69": [4.24, 10.73, 11.04], "O70": [6.66, 10.13, 5.35], "O71": [1.66, 3.08, 11.42], "O72": [7.24, 7.83, 6.48], "Si73": [8.29, 8.49, 2.8], "Si75": [2.41, 7.45, 8.7], "Si79": [5.22, 9.73, 10.13], "Si80": [6.82, 3.97, 7.04], "Si81": [6.22, 2.36, 4.49], "Si83": [3.68, 9.96, 3.33], "Si84": [5.54, 11.31, 5.41], "Si85": [8.46, 3.08, 2.44], "Si86": [7.0, 6.49, 5.64], "Si88": [3.08, 10.62, 0.26], "Si89": [1.38, 11.31, 7.76], "Si99": [9.72, 5.88, 1.65], "Si102": [7.84, 9.14, 5.74], "Si103": [5.54, 7.57, 3.08], "Si105": [10.42, 10.33, 2.3], "Pt108": [3.78, 10.07, 7.32]}}], "notes_on_the_results": {"warnings": ["HSE06 often shares a hole between two O in silica, as at five of our six sites of Al there, where spin resonance finds it on one."]}}